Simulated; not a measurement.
{"formula": "BaCdS2", "space_group": "Pnma", "property": "large polarons", "method": {"name": "r²SCAN+rVV10, by Fröhlich's model and Feynman's solution of it, from the band masses, the Born charges and the vibrations at Γ, with the response to a field in r²SCAN", "program": "dft", "known_error": "In our tests on six simple semiconductors and halides, the electrons' coupling lay within 20% of the value that follows from measurements in five (listed by Devreese, arXiv:cond-mat/0004497) and was half of it in CuCl (whose measured phonon we took from memory), and holes, edges of d or f bands and compounds of Pb, Bi or Po weren't tested."}, "notes": ["Masses are in electron masses, at the polar phonons' energy from each band edge, and α is the Fröhlich coupling. The model leaves out short-range forces, which can trap a carrier whatever its α.", "The remaining notes are on the crystal's structure and ground state.", "The gap in r²SCAN+rVV10 is typically 20 to 30% too narrow, by our tests."], "caution": "Some of these results are doubtful; see the notes after them.", "values": {"electron_frohlich_coupling": null, "electron_polaron_binding_meV": null, "electron_polaron_mass_m_e": null, "hole_frohlich_coupling": null, "hole_polaron_binding_meV": null, "hole_polaron_mass_m_e": null, "mean_longitudinal_polar_phonon_meV": null}, "structure": {"cell": {"a": 7.244, "b": 4.19, "c": 13.868}, "sites": [["Ba", "4c", 0.1297, 0.25, 0.1419], ["Cd", "4c", 0.3864, 0.25, 0.8915], ["S", "4c", 0.1113, 0.25, 0.7453], ["S", "4c", 0.2327, 0.25, 0.4762]], "relaxed_in": "r²SCAN+rVV10", "starting_structure": "a measured one from the Crystallography Open Database"}, "ground_state": {"method": "r²SCAN+rVV10", "program": "dft", "energy_above_hull_meV_per_atom": 12, "magnetic_order": "none"}, "notes_on_the_results": {"notes": ["A polar vibration is so soft that the coupling depends on small errors in the forces. The lowest polar one lies at 29 cm⁻¹, and its kinetic energy is 76% Cd and 15% Ba. Adding (2.5 meV)² to the square of each vibration's energy changes the coupling by more than our limit of 8%.", "ε∞ is 5.54 and ε₀ is 30.2, and 1/ε∞ − 1/ε₀, as a mean over directions, is 0.144. The longitudinal polar modes that screen most lie between 6 and 37 meV. One mean stands for them only roughly. Of all this, only ε∞ counts as a value.", "Electrons, at Γ: the conductivity mass is 0.32, and α uses ⟨√m⟩² = 0.32. Summed over the polar modes, α is 2.26, and with a mean phonon of 20 meV the length √(ħ/2mω) is 24.0 Å. The polaron is bound by 47.6 meV, and its mass is 0.50. None of these numbers for the electrons counts as a value, since they rest on that soft vibration.", "Holes, at Γ: the conductivity mass is 1.0, and α uses ⟨√m⟩² = 1.4. Summed over the polar modes, α is 4.66, and with a mean phonon of 21 meV the length √(ħ/2mω) is 11.3 Å. The polaron is bound by 103 meV, and its mass is 28. With the band's anisotropy, the coupling is taken to add to the polaron's mass as α = 7.81 would in a round band. By direction and band, the masses run from about 0.44 to 4.2 or more, so one mass stands for them only roughly. The polaron's mass is unsure, since at so strong a coupling it rises steeply with any error in α, and the carrier may trap itself. None of these numbers for the holes counts as a value, since they rest on that soft vibration.", "The remaining notes are on the crystal's structure and ground state.", "Learned potentials relaxed some other structures of this formula and put them higher, and DFT didn't calculate them, so one may still be lower."]}, "run_times": {"this_property": ["r²SCAN+rVV10 finite-difference Γ-point phonons with their ground state (16 atoms, 32 k-points): 74 s on 16 vCPUs (AMD EPYC).", "r²SCAN DFPT permittivity and Born charges with their ground state (16 atoms, 32 k-points, further k-points of its own for the field's response): 47 s on 16 vCPUs (AMD EPYC).", "r²SCAN+rVV10 single point with band energies (16 atoms, 24 k-points, bands at 56 k-points): 12 s on 16 vCPUs (AMD EPYC).", "Together these used 35 vCPU-minutes."]}}